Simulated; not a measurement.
{"material": "amorphous Si₅₄Mg₂₉La₁₁K₆ oxide", "nominal_atomic_percent": {"K": 2.34, "La": 4.29, "Mg": 11.31, "O": 61.01, "Si": 21.05}, "how_its_cells_were_made": "The learned potential PET-MAD-S 1.6 cooled 6 melts of about 99 atoms (starting temperature 3400 to 4100 K) at 76 to 90 K/ps, with its pressure corrected to DFT's, to 45% of their starting temperature, and then to 300 K in a few ps. VASP, in r²SCAN+rVV10 without spin, then relaxed each glass's atoms and volume at 0 K. Springs kept the hot anions from pairing. So fast a quench leaves more disorder than a real glass has, and the composition may really crystallise or unmix.", "cell": "Number 2 of 6. One cell's values scatter about the glass's.", "atoms_in_the_cell": {"K": 3, "La": 5, "Mg": 11, "O": 62, "Si": 21}, "structure": {"method": "A learned potential's quench, last relaxed in r²SCAN+rVV10 by our DFT code.", "cubic_cell_side_angstrom": 11.167, "positions_angstrom": {"K": [[1.55, 7.4, 6.22], [8.51, 7.24, 9.91], [6.06, 7.93, 7.01]], "La": [[5.85, 3.26, 0.89], [7.26, 11.04, 8.83], [0.15, 5.15, 0.4], [0.13, 3.5, 5.31], [0.37, 10.25, 8.97]], "Mg": [[3.52, 1.42, 9.9], [4.93, 5.71, 9.72], [10.42, 10.5, 1.9], [6.68, 10.66, 1.09], [2.55, 1.16, 4.3], [0.13, 0.03, 5.48], [6.79, 5.8, 4.06], [10.01, 6.8, 2.87], [5.21, 9.0, 3.56], [2.66, 4.55, 8.14], [5.82, 1.9, 5.69]], "O": [[6.18, 4.19, 9.72], [8.08, 0.49, 0.09], [8.57, 6.45, 4.36], [10.41, 3.09, 7.98], [5.52, 1.7, 9.43], [10.69, 9.61, 11.05], [9.72, 2.57, 10.43], [2.84, 5.64, 4.17], [5.36, 5.58, 0.68], [3.35, 11.07, 7.19], [10.35, 5.43, 9.37], [2.78, 1.4, 2.24], [3.48, 10.08, 2.51], [3.16, 2.65, 7.84], [3.31, 6.69, 1.79], [1.36, 3.62, 1.56], [0.82, 6.39, 2.45], [0.91, 4.86, 7.32], [0.93, 9.24, 1.86], [5.52, 6.99, 3.17], [4.35, 5.34, 7.56], [1.35, 10.68, 4.0], [2.33, 8.13, 3.78], [10.01, 1.45, 5.45], [5.3, 8.21, 0.98], [6.02, 9.91, 10.48], [6.43, 5.65, 5.93], [5.9, 7.4, 9.6], [1.54, 8.21, 8.59], [10.46, 1.11, 1.29], [10.96, 5.8, 4.79], [4.31, 0.87, 4.99], [1.34, 7.49, 11.05], [10.7, 9.85, 6.67], [9.65, 0.59, 8.66], [1.45, 1.32, 6.15], [3.19, 11.15, 0.01], [7.08, 4.31, 2.84], [9.76, 7.53, 6.47], [4.64, 3.93, 5.15], [9.49, 5.03, 6.73], [7.86, 2.39, 8.57], [6.96, 9.76, 2.95], [1.73, 0.89, 8.88], [8.35, 9.5, 5.3], [8.25, 2.72, 1.32], [5.94, 3.27, 7.18], [5.26, 0.75, 1.57], [2.85, 5.94, 9.62], [9.54, 4.99, 1.96], [9.39, 2.97, 3.62], [3.56, 2.86, 0.15], [3.89, 3.72, 2.56], [2.23, 3.1, 4.41], [9.57, 8.93, 2.96], [5.94, 0.13, 6.84], [9.05, 0.15, 3.45], [7.34, 1.76, 4.69], [8.41, 9.2, 7.94], [10.19, 7.29, 0.89], [4.63, 9.4, 5.38], [3.63, 8.47, 10.13]], "Si": [[5.21, 8.52, 10.52], [9.28, 9.08, 6.6], [3.41, 4.12, 4.09], [2.26, 6.66, 3.01], [8.84, 1.55, 4.34], [3.73, 0.24, 1.46], [4.93, 6.76, 1.67], [2.42, 1.26, 7.45], [10.59, 4.75, 7.97], [4.57, 10.84, 6.08], [9.61, 6.21, 5.56], [8.58, 3.84, 2.49], [2.38, 7.5, 9.76], [9.19, 1.6, 0.51], [2.76, 2.92, 1.56], [8.4, 9.78, 3.69], [9.46, 2.15, 8.88], [6.31, 2.93, 8.76], [2.01, 9.55, 3.05], [0.19, 8.35, 0.63], [5.33, 4.67, 6.49]]}}, "density": {"method": "The volume that VASP's r²SCAN+rVV10 gave after the learned potential's quench.", "known_error": "It was 4% from the measured density (root mean square) in 45 oxide glasses and dense films.", "g_per_cm3": 3.17}, "thermal_conductivity": {"method": "Calculated by the harmonic theory of Allen and Feldman, in r²SCAN+rVV10 without spin, by our plane-wave PAW DFT code. That relaxed the cell's atoms again at its volume, to 0.003 eV/Å, and found its force constants by perturbation theory, at 500 eV and Γ. They were interpolated to 4×4×4 wavevectors, with the long-ranged forces of the Born charges. A mode's diffusivity sums its couplings to the others by the heat flux, and we gave that sum's delta function a Gaussian's standard deviation of 1.3 meV, which is four spacings of the lower half of the modes. The modes have Bose–Einstein statistics, and the structure is frozen at every temperature. Anharmonicity, the long free paths of sound waves, any electrons' heat and a film's interfaces are left out.", "known_error": "It usually reads low, and it failed its check on films. For about 55 bulk oxide glasses at room temperature, it gave a median 0.8 of the measured value, and 0.65 to 1.1 for eight in ten. About a quarter of those were measured as diffusivities, which we multiplied by our own heat capacities. For 19 oxide and nitride films the median was 0.8 too, but that range was 0.5 to 1.6, and it predicted the changes between one laboratory's films no better than assuming none. In–Zn and In–Ga–Zn oxides read 0.45 to 0.75, and no oxide of Hf or Zr could be checked. Other temperatures are nearly unchecked, and the cold values can be much lower still, as Si₃N₄'s was at 100 K.", "at_300_k_w_per_m_k": 0.742, "along_x_y_and_z_at_300_k_w_per_m_k": [0.644, 0.82, 0.762], "by_temperature_w_per_m_k": {"100 K": 0.381, "150 K": 0.524, "200 K": 0.622, "250 K": 0.691, "300 K": 0.742, "400 K": 0.81, "500 K": 0.852, "600 K": 0.879}}, "dielectric_response": {"method": "Perturbation theory in r²SCAN+rVV10 by our DFT code, on a shifted 2×2×2 mesh, with the ions' part from the harmonic modes at Γ. One soft mode can dominate that part in a cell.", "known_error": "These weren't themselves checked against measurements. In 356 oxide cells both constants were a median 2% above those of a method in VASP, whose static constant erred by about 25% against measured oxides. That one was 1.6 to 1.8 times too high for five of nine films with much La or Zr, and only 0.4 to 0.6 of the four highest measured constants, those of Nb₂O₅, SrTa₂O₆, LaLuO₃ and a bismuth borate.", "electronic_dielectric_constant": 2.64, "static_dielectric_constant": 7.76, "mean_born_charges_e": {"K": 1.2, "La": 3.86, "Mg": 2.03, "O": -1.77, "Si": 3.08}}, "run_times": ["r²SCAN+rVV10 relaxation, perturbation theory with a field and Allen–Feldman sums in our DFT code (102 atoms): 496 s on 16 vCPUs (AMD EPYC)."]}